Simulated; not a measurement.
{"formula": "TaMnNi2", "space_group": "P4/mmm", "property": "plasma frequency and Fermi velocity", "method": {"name": "r²SCAN", "program": "The DFT code and BoltzTraP2 26.3.1", "known_error": "In our tests on 28 metals, its plasma frequencies missed the measured ones by 13% in the median and were mostly too high, most of all in the magnets Fe and FeSn, at 1.7 and 2.6 times the measured."}, "notes": ["BoltzTraP2 interpolated the bands from 360 irreducible k-points. The sums over the Fermi surface are at 300 K, without spin–orbit coupling. The plasma frequency is Drude's, unscreened. All electrons are taken to have one mean free path λ, which isn't calculated. Correlations that make electrons heavier are left out.", "These are the figures of the magnetic order that is given, and can change much with that order.", "The remaining notes are on the crystal's structure and ground state.", "r²SCAN can give a metal moments that are too large, or that the real one lacks, and can choose the wrong order."], "values": {"plasma_frequency_eV": 4.36, "rms_fermi_velocity_1e5_m_per_s": 4.81, "resistivity_times_mean_free_path_1e-16_ohm_m2": 13.8, "lowest_plasma_frequency_eV": 4.32, "highest_plasma_frequency_eV": 4.38, "resistivity_times_mean_free_path_along_best_axis_1e-16_ohm_m2": 13.6, "resistivity_times_mean_free_path_along_worst_axis_1e-16_ohm_m2": 14.3, "spin_polarisation_of_current_percent": -64}, "structure": {"cell": {"a": 3.648, "c": 3.755}, "sites": [["Ta", "1a", 0, 0, 0], ["Mn", "1c", 0.5, 0.5, 0], ["Ni", "2e", 0, 0.5, 0.5]], "relaxed_in": "r²SCAN", "starting_structure": "a calculated one from the Alexandria database"}, "ground_state": {"method": "r²SCAN", "program": "dft", "energy_above_hull_meV_per_atom": 101, "magnetic_order": "ferromagnetic"}, "notes_on_the_results": {"notes": ["The plasma frequency is 4.38 eV in the ab plane and 4.32 along c, with a root mean square of 4.36.", "The resistivity times λ is 13.6 × 10⁻¹⁶ Ω m² in the ab plane and 14.3 along c, with a harmonic mean of 13.8.", "The mean plasma frequency is 1.85 eV for the majority spin and 3.94 eV for the minority spin, which add in squares. In these sums the two spins have 0.02 and 0.37 states per eV and atom, with root-mean-square velocities of 9.61 and 4.46 × 10⁵ m/s. With one relaxation time, the current's spin polarisation is 64%, in favour of the minority spin."]}, "run_times": {"this_property": ["r²SCAN single point with band energies (4 atoms, 4,056 k-points, bands at 147 k-points, spin-polarised): 27 s on 4 vCPUs (AMD EPYC).", "r²SCAN single point with band energies, 2 runs (4 atoms, 4,056 k-points, spin-polarised): 10 s (bands at 360 k-points) and 25 s (bands at 320 k-points) on 16 vCPUs.", "BoltzTraP2, band interpolation and Boltzmann transport, 2 runs (4 atoms, 12 bands): 19 s (147 irreducible k-points) and 20 s (360 irreducible k-points) on 4 vCPUs (Intel Xeon).", "Together these used 14 vCPU-minutes."]}}